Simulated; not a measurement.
{"formula": "Rb2Li2PaSe4", "space_group": "C2/m", "property": "electric field gradients and quadrupole couplings", "method": {"name": "r²SCAN+rVV10", "program": "dft", "known_error": "In our tests on 74 crystals, none a known magnet or with a U, 83 quadrupole couplings lay typically 10% from the measured ones, but small ones can be far off, and in four salts with nearly degenerate d orbitals Fe's Mössbauer splittings were mostly 1.6 to 3 times too large."}, "notes": ["The gradients are for atoms at rest. Vzz is the tensor's principal value of largest size. A coupling is the size of eQVzz/h, for the isotope's tabulated quadrupole moment Q (Stone, IAEA, INDC(NDS)-0833, 2021). A site's number counts its element's sites in the structure's order.", "Spin–orbit coupling is left out, which can move the gradients at and beside Pa. In our tests it moved some heavy elements' by next to nothing, and Bi's in Bi₂Se₃ by over half.", "The gradients are those of the magnetic state, whose order, uneven filling of the orbitals or slight distortion can give a site a gradient or an asymmetry that the structure's symmetry forbids. Where it makes a site's atoms differ, the largest is given. An NQR line leaves out the hyperfine field of that order, which would split it.", "The remaining notes are on the crystal's structure and ground state.", "Few compounds of Pa have been made, so a missing competing phase is likelier than usual.", "A partly filled 5f shell has several states in r²SCAN, and a calculation can end in one that is up to 0.1 eV per atom above the lowest, with another gap and another ranking of the magnetic orders.", "r²SCAN puts the filled 5f levels of protactinium too high and the empty ones too low, so the real gap may be much wider than r²SCAN's.", "With spin–orbit coupling a gap in r²SCAN+rVV10 is usually too narrow, so it needn't be nearer the real one than the gap without.", "r²SCAN+rVV10 can choose the wrong magnetic order, or give one to a crystal that really has none."], "caution": "Some of these results are doubtful; see the notes after them.", "values": {"sites": {"Rb": {"Vzz_1e21_V_per_m2": -2.0, "asymmetry": 0.04, "isotope": "87Rb", "quadrupole_coupling_size_MHz": 6.46, "highest_NQR_line_MHz": 3.23}, "Li": {"Vzz_1e21_V_per_m2": -0.042, "asymmetry": 0.63, "Vzz_axis": "along b", "isotope": "7Li", "quadrupole_coupling_size_MHz": 0.04, "highest_NQR_line_MHz": 0.021}, "Pa": {"Vzz_1e21_V_per_m2": null}, "Se1": {"Vzz_1e21_V_per_m2": 2.53, "asymmetry": 0.1}, "Se2": {"Vzz_1e21_V_per_m2": -1.28, "asymmetry": 0.9}}}, "structure": {"cell": {"a": 15.538, "b": 4.29, "c": 7.916, "beta": 109.75}, "sites": [["Rb", "4i", 0.1383, 0, 0.5637], ["Li", "4i", 0.3179, 0, 0.0118], ["Pa", "2a", 0, 0, 0], ["Se", "4i", 0.1946, 0, 0.1663], ["Se", "4i", 0.4828, 0, 0.2325]], "relaxed_in": "r²SCAN+rVV10", "starting_structure": "a calculated one from the Alexandria database"}, "ground_state": {"method": "r²SCAN+rVV10", "program": "dft", "energy_above_hull_meV_per_atom": 0, "magnetic_order": "antiferromagnetic"}, "notes_on_the_results": {"notes": ["In 10²¹ V/m², Vzz comes out as +14.0 (asymmetry 0.38) at Pa. That isn't given as a value, since the f shell may be partly filled, and this calculation can't be relied on for which of its orbitals are filled.", "Where the asymmetry is near 1, Vzz's sign and axis say little.", "The remaining notes are on the crystal's structure and ground state.", "The ground state's moments on protactinium are the spins alone, without the orbital moments that spin–orbit coupling brings. The real moments on protactinium, and their order, may be quite different, or they may vanish."]}, "run_times": {"this_property": ["r²SCAN+rVV10 single point with electric field gradients (18 atoms, 80 k-points, spin-polarised): 73 s on 16 vCPUs (Intel Xeon)."]}}